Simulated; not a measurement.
{"capacitor": "A film of wurtzite AlN (0001), 8 cation planes thick, at the polar bulk's lattice, between B-ended TiB₂(0001) electrodes", "model": "It's a periodic stack at 0 K, which starts as one domain with abrupt, coherent interfaces, though the search may move their outermost anions. One slab of the electrode joins the film's top to the next image's bottom, which shorts the capacitor. The cell's area is 8.3 Å², each plane has 1 of the film's cations, and the electrodes are strained onto it. Unless a change is named, the film starts stoichiometric, in whole bilayers. Polarisation is counted from the flat, layered form's, so it points to the metal-polar face.", "method": "Plane-wave PAW DFT in VASP 6.6.1 at 520 eV, with 16 irreducible k-points, Gaussian smearing of 0.15 eV and no spin. For each face the learned potential PET-MAD proposed structures, from a basin-hopping search of the registry and the outermost atoms' places, at one orientation of the electrode. The whole stack's atoms and its third cell vector were then relaxed in r²SCAN+rVV10, with PET-MAD proposing the steps. Every other method is a single point on that structure. A barrier is the distance from the Fermi level to the film's band edge, extrapolated to its outermost cations along the straight line of the electrostatic potential at its middle's atoms, whose slope is the field. In a polar (001) fluorite that line is fitted with a tail from each face, which falls to 31% a plane, so its field is the one that the middle would have without the faces' distortions. r²SCAN+rVV10's edges are those of a crystal that repeats the film's middle, on a Γ-centred mesh and without spin–orbit coupling. Each other method's edges are those, moved by its difference from r²SCAN+rVV10 in the bulk. r²SCAN+rVV10, PBEsol, LDA and RPBE, whose gaps are too small, are each self-consistent in the whole stack, as is TASK, whose gap is wider. The values with HSE06's edges keep r²SCAN+rVV10's potential and Fermi level in the stack. The polarisation is the Berry phase of the crystal that repeats the middle, and the displacement field adds the electrons' response to the film's field, by PBEsol's optical permittivity. A layer's offset is null where it lacks a fifth or more of the bulk's anions. A contact is a pair within 1.2 times the sum of its covalent radii, and isn't a bond where anions lie between two metals.", "known_errors": "These ideal interfaces miss our marks against measured ones, which are rough, oxidised and full of defects. Our 52 barriers with HSE06's edges are a mean of 0.6 eV (28%) off, counting three that we couldn't calculate as wholly wrong, and their changes between electrodes 0.47 eV (94%), with 71% of signs right. In GaN the Fermi level always came out too near the valence band, by up to 1.2 eV. In our own tests, HSE06 in the whole stack differed from its edges alone by a mean of 0.15 eV, and by up to 0.7 (25%). An electrode twice as thick moved two stacks' barriers by up to 0.07 eV (3%), and Quantum ESPRESSO matched VASP's PBEsol barriers to a mean of 0.01 eV (under 1%). The barriers' changes on switching also miss our mark. Eight are a mean of 0.7 eV (130%) from measured ones, which is worse than guessing no change. SrRuO₃'s screening length on BaTiO₃ is 2.1 and 3.4 times two measured ones. An electrode twice as thick moved two stacks' changes by 0.05 eV (14 and 10%). Faces of nearly the same energy can have very different barriers, and the search can miss a lower one. Between HfO₂, Hf₀.₅Zr₀.₅O₂ and ZrO₂ on one electrode, beyond the usual shift between those films, 30% of the barriers differed by over 0.25 eV (14% of their mean), and the worst by 2.5 eV, which can reverse the change on switching. So such a difference may come from the face that was found, and not from the film or electrode.", "numerical_checks": "The relaxation took 3 DFT points, and left a largest force of 0.025 eV/Å. A single point with spin ended with no moment over 0.05 µB. A finer k-mesh moves PBEsol's barriers by up to 0.069 eV (1.6% of its gap), and the voltage across the film from 1.186 to 1.221 V (by 3%).", "the_film's_bulk": {"lattice": "stress-free", "atoms_in_its_cell": 4, "that_cell's_r²SCAN+rVV10_edges_A": [3.101, 3.101, 4.968], "angles_deg": [90.0, 90.0, 120.0], "gaps_eV": {"r²SCAN+rVV10": 4.93, "PBEsol": 4.22, "LDA": 4.32, "RPBE": 4.34, "TASK": 6.01, "HSE06": 5.67}, "the_polar_phase's_r²SCAN+rVV10_polarisation_across_the_film_uC_per_cm2": 135.2, "its_PBEsol_optical_permittivity": 4.7}, "the_electrodes": {"crystal": "AlB₂-type TiB₂", "face": "B-ended TiB₂(0001)", "r²SCAN+rVV10_bulk_a_b_c_A": [3.023, 3.023, 3.215], "principal_strains_to_fit_the_film_percent": [2.6, 2.6], "atomic_planes": 7, "atoms_in_its_first_plane": {"B": 2}}, "on_switching": {"about": "The downward state is the upward one inverted. Each polarity has its own lowest interfaces, so these include any change in their bonding or registry, which a real electrode may not follow. The effective screening length is ε₀ times the barrier's change over the displacement field's, and is negative where that bonding outweighs the imperfect screening.", "either_electrode": {"electron_barrier_with_the_polarisation_pointing_away_less_towards_it_eV": {"r²SCAN+rVV10": -1.22, "PBEsol": -1.19, "LDA": -1.16, "RPBE": -1.19, "TASK": -1.34, "the_methods_agree_in_sign": "yes", "PBEsol_on_a_finer_k-mesh": -1.22}, "r²SCAN+rVV10_effective_screening_length_A": -0.038}}, "polarised_upwards": {"outcome": "It stays polar, with 102% of the bulk's polarisation across its middle.", "between_the_outermost_cation_planes_A": 17.45, "barriers_at_the_bottom_and_top_eV": {"HSE06's edges on r²SCAN+rVV10's line-up": {"for_electrons": [2.14, 3.36], "for_holes": [3.56, 2.34]}, "r²SCAN+rVV10": {"for_electrons": [2.04, 3.27], "for_holes": [2.92, 1.69]}, "PBEsol": {"for_electrons": [1.62, 2.81], "for_holes": [2.63, 1.44]}, "LDA": {"for_electrons": [1.74, 2.9], "for_holes": [2.61, 1.46]}, "RPBE": {"for_electrons": [1.71, 2.9], "for_holes": [2.66, 1.47]}, "TASK": {"for_electrons": [2.78, 4.12], "for_holes": [3.26, 1.92]}, "PBEsol_on_a_finer_k-mesh": {"for_electrons": [1.65, 2.88], "for_holes": [2.6, 1.38]}}, "upward_field_in_the_film_MV_per_cm": {"r²SCAN+rVV10": 7.0, "PBEsol": 6.8, "LDA": 6.6, "RPBE": 6.8, "TASK": 7.7}, "r²SCAN+rVV10_in_the_middle": {"upward_polarisation_of_its_structure_at_no_field_uC_per_cm2": 138.3, "upward_displacement_field_uC_per_cm2": 141.2, "strain_across_the_film_percent": 0.3}, "r²SCAN+rVV10_cation_planes_from_the_bottom": {"height_A": [0.0, 2.5, 4.99, 7.48, 9.97, 12.46, 14.95, 17.45], "cations'_offset_above_their_layer's_anions_A": [0.58, 0.61, 0.61, 0.6, 0.6, 0.61, 0.6, 0.62], "that_offset_in_the_bulk_A": [0.59, 0.59, 0.59, 0.59, 0.59, 0.59, 0.59, 0.59], "states_at_the_Fermi_level_per_eV_and_cation": [0.0018, 0.00011, 1.1e-05, 2.7e-06, 7.8e-06, 6.8e-05, 0.00078, 0.005], "cations'_mean_Bader_charge_e": [2.4, 2.4, 2.4, 2.4, 2.4, 2.4, 2.4, 2.35]}, "r²SCAN+rVV10_interfaces": {"bottom": {"outermost_cations_to_the_electrode's_first_plane_A": 2.42, "that_plane's_buckling_A": 0.49, "outermost_non-metals'_heights_beyond_those_cations_A": {"N": [0.58]}, "contacts_from_the_film_to_the_electrode": [{"pair": "N–B", "per_nm2": 12.0, "shortest_and_mean_A": [1.6, 1.6]}], "Bader_charge_of_the_electrode's_nearer_half_e_per_nm2": 5.64, "outermost_non-metals'_mean_Bader_charges_e": {"N": -2.29}, "search": "Of 192 structures relaxed on PET-MAD, no other was distinct and low enough to try in DFT."}, "top": {"outermost_cations_to_the_electrode's_first_plane_A": 2.22, "that_plane's_buckling_A": 0.01, "outermost_non-metals'_heights_beyond_those_cations_A": {"N": [-0.62]}, "contacts_from_the_film_to_the_electrode": [{"pair": "Al–B", "per_nm2": 12.0, "shortest_and_mean_A": [2.23, 2.23]}], "Bader_charge_of_the_electrode's_nearer_half_e_per_nm2": -6.55, "outermost_non-metals'_mean_Bader_charges_e": {"N": -2.39}, "search": "Of 192 structures relaxed on PET-MAD, no other was distinct and low enough to try in DFT."}}, "r²SCAN+rVV10_structure": {"formula": "Al8N8B8Ti3", "cell_A": [[3.101, 0.0, 0.0], [-1.55, 2.685, 0.0], [-1.573, 0.893, 31.529]], "atoms_x_y_z_A": "B 0.00 0.00 -5.55; B 1.55 0.89 -5.53; Ti 0.00 1.79 -3.87; B 0.00 0.00 -2.67; B 1.55 0.90 -2.18; N 1.54 0.90 -0.58; Al 3.10 0.00 0.00; N 3.09 0.00 1.89; Al 1.54 0.90 2.50; N 1.54 0.89 4.38; Al 1.54 2.68 4.99; N 1.54 2.68 6.87; Al 1.54 0.89 7.48; N 1.54 0.89 9.36; Al 1.54 2.68 9.97; N 3.09 0.00 11.85; Al 1.54 0.90 12.46; N 1.54 0.90 14.34; Al 3.09 0.00 14.95; N 3.09 0.00 16.83; Al 1.55 0.90 17.45; B -0.02 1.79 19.67; B 1.54 0.89 19.68; Ti 1.53 2.68 21.23; B -0.02 1.79 22.81; B 1.53 0.89 22.81; Ti 1.53 2.68 24.40"}}, "run_times": ["r²SCAN+rVV10 relaxation of the film's bulk crystal in VASP (4 atoms): 126 s on 32 vCPUs (AMD EPYC).", "r²SCAN+rVV10, PBEsol, LDA, RPBE, TASK band edges of the film's bulk crystal in VASP (4 atoms): 22 s on 32 vCPUs (AMD EPYC).", "HSE06 band edges of the film's bulk crystal in VASP (4 atoms): 49 s on 32 vCPUs (AMD EPYC).", "r²SCAN+rVV10 Berry phases and PBEsol optical permittivity of the film's bulk crystal in VASP (4 atoms): 206 s on 32 vCPUs (Intel Xeon).", "r²SCAN+rVV10 relaxation of an electrode's bulk crystal in VASP (3 atoms): 195 s on 16 vCPUs (AMD EPYC).", "search for an interface's structure with the learned potential PET-MAD, 2 runs (19 atoms): 87 to 89 s each on 32 vCPUs (AMD EPYC, Intel Xeon).", "first relaxation of a capacitor with the learned potential PET-MAD (27 atoms): 13 s on 8 vCPUs (Intel Xeon).", "r²SCAN+rVV10 relaxation of a capacitor in VASP, with steps from PET-MAD (27 atoms): 199 s on 32 vCPUs (AMD EPYC).", "r²SCAN+rVV10 single point of a capacitor in VASP, with Bader charges by critic2 (27 atoms): 102 s on 32 vCPUs (AMD EPYC).", "PBEsol, LDA, RPBE single points of a capacitor in VASP (27 atoms): 103 s on 32 vCPUs (AMD EPYC).", "PBEsol single point of a capacitor in VASP (27 atoms): 104 s on 32 vCPUs (Intel Xeon).", "r²SCAN+rVV10 single point of a capacitor with spin in VASP (27 atoms): 147 s on 32 vCPUs (AMD EPYC).", "TASK single point of a capacitor in VASP (27 atoms): 92 s on 32 vCPUs (Intel Xeon).", "r²SCAN+rVV10 band edges and Berry phase of a crystal that repeats the film's middle in VASP (4 atoms): 53 s on 32 vCPUs (AMD EPYC)."]}